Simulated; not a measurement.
{"formula": "CsCdMnCl6", "space_group": "C2", "property": "relaxed structure and formation energy", "method": {"name": "r²SCAN+U+rVV10 (U = 1.7 eV on Mn)", "program": "dft", "known_error": "On oxides and halides with a U in our tests, it missed measured formation enthalpies by 0.03 eV per atom and volumes by 2% on average. Its competing phases and elements may have used any of our builds. Put on one zero, their energies agreed within 0.13 meV per atom in nine of ten, but about one magnetic run in fifty ended in another state."}, "notes": ["A learned potential took the relaxation's first steps, and DFT finished it. No distortion of lower symmetry was looked for, except any that an order of spins or orbitals brings, so the crystal may be unstable against one.", "The hull is built from a list of measured and predicted phases of these elements, in the same method. Most of those were relaxed by a learned potential and then loosely by DFT, which in a few left the potential's cell as it was.", "The energies of the metals with a U, and of O₂, F₂ and Cl₂, each have a shift that is fitted to measured formation enthalpies.", "A label such as Cl1 counts that element's sites, in the structure's order.", "The formation energy is relative to bcc Cs, hcp Cd, Mn's fitted energy and Cl₂'s fitted energy.", "Our list of phases has no other structure of this formula, so none was compared.", "In our tests on five chlorides and bromides, the gap in r²SCAN with a U was up to 1.5 eV too narrow.", "r²SCAN+U+rVV10 can choose the wrong magnetic order, or give one to a crystal that really has none."], "caution": "Some of these results are doubtful; see the notes after them.", "values": {"formation_energy_eV_per_atom": -1.518, "energy_above_hull_meV_per_atom": 59, "band_gap_eV": 0.94, "gap_is_direct": false, "least_direct_gap_eV": 0.96, "density_g_per_cm3": 3.01, "volume_Å3_per_atom": 31.42, "magnetic_order": "ferromagnetic", "kind_of_order_is_decided_in_this_method": false, "net_moment_μB_per_formula_unit": 4.0, "dimensions_of_bonding": 3, "is_polar": true, "nearest_neighbours_Å": {"Mn–Cl": 2.31, "Cd–Cl": 2.53, "Cs–Cl": 3.4}, "neighbours": {"Cs": "6 Cl (2 at 3.40, 2 at 3.42 and 2 at 3.45 Å)", "Cd": "6 Cl (2 at 2.53, 2 at 2.67 and 2 at 2.69 Å) [CdCl₆ octahedron, angles 73 to 111°]", "Mn": "6 Cl (2 at 2.31, 2 at 2.32 and 2 at 2.63 Å) [MnCl₆ octahedron, uneven bonds, angles 87 to 96°]", "Cl1": "1 Mn at 2.31 Å, 1 Cd at 2.69 Å (Mn–Cl–Cd 100°) and 1 Cs at 3.40 Å", "Cl2": "1 Mn at 2.32 Å, 1 Cd at 2.67 Å (Mn–Cl–Cd 97°) and 1 Cs at 3.42 Å", "Cl3": "1 Cd at 2.53 Å, 1 Mn at 2.63 Å (Cd–Cl–Mn 93°) and 1 Cs at 3.45 Å"}, "shortest_distances_of_other_pairs_Å": {"Cd–Mn": 3.74}, "lowest_mixture_of_other_formulas": [{"formula": "Cs2MnCl6", "space_group": "Fm-3m", "share_of_atoms": 0.5, "formation_energy_eV_per_atom": -1.705, "structure_is_from": "the Materials Project"}, {"formula": "CdCl2", "space_group": "R-3m", "share_of_atoms": 0.333, "formation_energy_eV_per_atom": -1.354, "structure_is_from": "the Materials Project"}, {"formula": "MnCl2", "space_group": "R-3m", "share_of_atoms": 0.167, "formation_energy_eV_per_atom": -1.635, "structure_is_from": "the Materials Project"}], "energy_above_that_mixture_meV_per_atom": 59}, "structure": {"cell": {"a": 6.79, "b": 10.807, "c": 7.725, "beta": 93.79}, "sites": [["Cs", "2a", 0, 0, 0], ["Cd", "2b", 0, 0.6736, 0.5], ["Mn", "2b", 0, 0.3197, 0.5], ["Cl", "4c", 0.1398, 0.4735, 0.6746], ["Cl", "4c", 0.1709, 0.1732, 0.6709], ["Cl", "4c", 0.2098, 0.8061, 0.7089]], "relaxed_in": "r²SCAN+U+rVV10 (U = 1.7 eV on Mn)", "before_relaxation": {"source": "a calculated one from the Alexandria database", "space_group": "C2", "cell": {"a": 6.985, "b": 11.109, "c": 7.739, "beta": 93.56}, "sites": [["Cs", "2a", 0, 0, 0], ["Cd", "2b", 0, 0.6772, 0.5], ["Mn", "2b", 0, 0.3258, 0.5], ["Cl", "4c", 0.1245, 0.4763, 0.6778], ["Cl", "4c", 0.1651, 0.1851, 0.6704], ["Cl", "4c", 0.2066, 0.8076, 0.7071]]}}, "notes_on_the_results": {"notes": ["The lowest orders that were compared lie within 1 meV per magnetic atom of each other, so in this method the crystal would order only below about 10 K, if at all, unless other pairs of spins couple more strongly.", "Through its 6 Cl, Cd shares edges with 3 Mn. Through its 6 Cl, Mn shares edges with 3 Cd. That count leaves out Cs.", "The magnetic order is undecided, since the lowest states are too close to rank with confidence.", "Occupations of the d shells' natural orbitals, out of 1 for each spin, with U = 1.7 eV on Mn: Mn, majority 1.00 × 3, 0.99, 0.61 and minority 0.25, 0.14, 0.06, 0.05 × 2.", "The electrons with a U may settle in several states, and this is the lowest that a search found in this cell.", "The band gap is indirect, from Γ to a point near k = (0, 0.59, 0.5). Both edges of the gap belong to the majority spin. The least direct gap within one spin lies at a point near k = (0, 0.56, 0.5). Here k is in the reciprocal axes of the conventional cell."]}, "run_times": {"relaxation_and_ground_state": ["The learned potential PET-OMat, first guess at the structure, which DFT may not use (9 atoms): 7 s on 4 vCPUs (AMD EPYC).", "r²SCAN+U+rVV10 single point, 5 runs (9 atoms, spin-polarised): from 19 s (3×3×3 k-mesh, light settings) to 49 s (63 k-points, light settings) on 4 vCPUs (Intel Xeon), summing to 2.7 min.", "r²SCAN+U+rVV10 single point, 14 runs (spin-polarised): from 11 s (9 atoms, 84 k-points, light settings) to 68 s (9 atoms, 192 k-points) on 16 vCPUs (Intel Xeon), summing to 5.5 min.", "r²SCAN+U+rVV10 search for the lowest filling of the orbitals, 2 runs (9 atoms, 12 k-points, spin-polarised, light settings): 28 to 37 s each on 4 vCPUs (Intel Xeon).", "r²SCAN+U+rVV10 relaxation, 2 runs (9 atoms, spin-polarised): 20 s (63 k-points, 2 steps) and 25 s (32 k-points, 6 steps) on 16 vCPUs (Intel Xeon).", "r²SCAN+U+rVV10 single point with band energies, 3 runs (9 atoms, 196 k-points, spin-polarised): from 20 s (bands at 15 k-points) to 45 s (bands at 147 k-points) on 16 vCPUs (Intel Xeon), summing to 85 s.", "Together these used 2.3 vCPU-hours."]}}